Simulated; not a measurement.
{"series": "XPS lines: the passivants of one O vacancy (at O215, a vacancy of O) in a stack of amorphous Al₂O₃ on amorphous InGaZn₄O₇, by the passivant", "what_changes": "the passivant. The atom with the hole differs too, as each member says", "about": "These values are gathered from the members' own records, and the series may have further members that aren't given here. A pair of members is compared in the methods that have both. The methods disagree on it if two put it in opposite orders, each by more than any stated margin, and it's otherwise too close to tell if one is within that margin. Signs are counted likewise. A percentage is null where the mean size is within the margin. Agreement between methods doesn't show that they're right.", "quantities": [{"quantity": "the change that the defect makes in an atom's O 1s binding energy, in eV, with the defect in charge +2", "methods_and_checks": ["XPS binding energies by ΔSCF in VASP 6.6.1, with plane waves to 420 eV and PAW potentials, in the screened hybrid HSE06, the meta-GGA r²SCAN and the GGA PBEsol, each self-consistent. A binding energy is the total energy with one core electron taken from one atom, less the ground state's, with the atoms held. The valence electrons relax about the hole. The hole is spherical and has no spin, and the other core electrons are frozen, so there are no multiplets, spin–orbit splittings, satellites or widths. The structures were relaxed beforehand in our DFT code's HSE06. The runs have the one k-point (¼, ¼, ¼). The electron leaves the cell, and the hole's periodic images are removed by this study's own solution of Komsa and Pasquarello's model, with the layers' calculated optical permittivities. That leaves a lone hole at its nearest interface, with the thick layer on each side going on for ever, and with any layer of under 8.5 Å between them as it is. No layer has free carriers. The defect has the lowest form that a search found near its site, from starts that were built by rule or proposed by learned potentials. It's named as it was built, and its bonds show what it became. Only a few of the added and near atoms have a hole. Most near ones were picked for a bond to an added atom or for the largest change of their potential in our DFT code, so they aren't typical. Each charge has the spin that a search for lower electronic states found in our DFT code, and keeps it with the hole. Of the charges that stayed at the defect, those given are up to three that HSE06 has lowest as the Fermi level crosses the upper half of the gap of amorphous InGaZn₄O₇, with the one at its top, and the neutral one of a bare O vacancy. None under −4 was tried, and those over +4 only for some impurities and added protons. The defect's own images are removed by that model too, with static permittivities, and its cell is lined up with the clean stack at the far atoms. Each binding energy is calculated as a difference from the same line in a gas, and put on an absolute scale by the measured O 1s at 539.9 eV in H₂O (as given in Huang, J. Chem. Theory Comput., 20, 7990, 2024). A shift uses no measured value. The valence edge of amorphous InGaZn₄O₇ is its bulk's, at the layer's middle in the clean stack, in each functional's own bands, and a crystal's includes spin–orbit coupling. Its distance from this cell's last filled level is our DFT code's, with r²SCAN's for PBEsol. A measurement from the Fermi level is higher by that level's height over the edge. Against measurements, this study's HSE06 values (r²SCAN's at metals) were off on average by 0.32 eV (28.4%) in 55 shifts of atoms at interfaces or defects (with the right sign in 50 of the 51 of 0.3 eV or more), 0.33 eV (12.1%) in 16 shifts between layers (with the right sign in 16 of the 16 of 0.3 eV or more) and 0.42 eV (42% of a typical shift of 1 eV) in 38 lines counted from another element's or from a metal's Fermi level. Our marks are 25% with nine right signs in ten for each of the first two groups, and 0.5 eV for the third. By those, the first misses. Without GeO₂'s values, whose miss led us to change Ge's PAW file, the first group was 0.29 eV (26.6%) off, and the first misses. 49 more measured values have no calculated one. A measured peak's assignment to a bonding is itself often inferred, and some were measured on another shell, as Ga's and Ge's 3d. Of the shifts in the first two groups, O's 12 were 0.50 eV (32.1%) off. As a test of the frozen core, HSE06's shifts between gas molecules were set against all-electron ΔSCF in PySCF: O 1s was, on average over 15 shifts, 0.02 eV (1%) off. Each value is one atom's, in one small model, and atoms of one bonding differ by a few tenths of an eV in a glass. The core is frozen but for the hole."], "members": [{"member": "a vacancy of O, with 2 H (built at O215), 1.4 Å into the amorphous Al₂O₃ from interface 1: O216, bonded to the added H, with bonds to two Al and one H", "note": "With the defect in charge +2, 11 bonds beyond the defect's own atoms have formed or broken, so the changes include a rearrangement of the stack."}, {"member": "a vacancy of O, with 2 H (built at O215), 1.4 Å into the amorphous Al₂O₃ from interface 1: O228, 1.4 Å from the defect's centre, with bonds to three Al", "note": "With the defect in charge +2, 11 bonds beyond the defect's own atoms have formed or broken, so the changes include a rearrangement of the stack."}, {"member": "a vacancy of O, with 2 N in place of 2 O beside it (built at O215, O222 and O252), 1.2 Å into the amorphous Al₂O₃ from interface 1: O203, 4.1 Å from the defect's centre, with bonds to two Al and one Zn", "note": "With the defect in charge +2, 11 bonds beyond the defect's own atoms have formed or broken, so the changes include a rearrangement of the stack."}]}, {"quantity": "the change that the defect makes in an atom's Zn 2p binding energy, in eV, with the defect in charge +2", "methods_and_checks": ["XPS binding energies by ΔSCF in VASP 6.6.1, with plane waves to 420 eV and PAW potentials, in the screened hybrid HSE06, the meta-GGA r²SCAN and the GGA PBEsol, each self-consistent. A binding energy is the total energy with one core electron taken from one atom, less the ground state's, with the atoms held. The valence electrons relax about the hole. The hole is spherical and has no spin, and the other core electrons are frozen, so there are no multiplets, spin–orbit splittings, satellites or widths. The structures were relaxed beforehand in our DFT code's HSE06. The runs have the one k-point (¼, ¼, ¼). The electron leaves the cell, and the hole's periodic images are removed by this study's own solution of Komsa and Pasquarello's model, with the layers' calculated optical permittivities. That leaves a lone hole at its nearest interface, with the thick layer on each side going on for ever, and with any layer of under 8.5 Å between them as it is. No layer has free carriers. The defect has the lowest form that a search found near its site, from starts that were built by rule or proposed by learned potentials. It's named as it was built, and its bonds show what it became. Only a few of the added and near atoms have a hole. Most near ones were picked for a bond to an added atom or for the largest change of their potential in our DFT code, so they aren't typical. Each charge has the spin that a search for lower electronic states found in our DFT code, and keeps it with the hole. Of the charges that stayed at the defect, those given are up to three that HSE06 has lowest as the Fermi level crosses the upper half of the gap of amorphous InGaZn₄O₇, with the one at its top, and the neutral one of a bare O vacancy. None under −4 was tried, and those over +4 only for some impurities and added protons. The defect's own images are removed by that model too, with static permittivities, and its cell is lined up with the clean stack at the far atoms. Each binding energy is calculated as a difference from the same line in a gas, and put on an absolute scale by the measured Zn 2p₃/₂ at 1029.1 eV in Zn (as given in J. Chem. Phys., 68, 696, 1978). A shift uses no measured value. The valence edge of amorphous InGaZn₄O₇ is its bulk's, at the layer's middle in the clean stack, in each functional's own bands, and a crystal's includes spin–orbit coupling. Its distance from this cell's last filled level is our DFT code's, with r²SCAN's for PBEsol. A measurement from the Fermi level is higher by that level's height over the edge. Against measurements, this study's HSE06 values (r²SCAN's at metals) were off on average by 0.32 eV (28.4%) in 55 shifts of atoms at interfaces or defects (with the right sign in 50 of the 51 of 0.3 eV or more), 0.33 eV (12.1%) in 16 shifts between layers (with the right sign in 16 of the 16 of 0.3 eV or more) and 0.42 eV (42% of a typical shift of 1 eV) in 38 lines counted from another element's or from a metal's Fermi level. Our marks are 25% with nine right signs in ten for each of the first two groups, and 0.5 eV for the third. By those, the first misses. Without GeO₂'s values, whose miss led us to change Ge's PAW file, the first group was 0.29 eV (26.6%) off, and the first misses. 49 more measured values have no calculated one. A measured peak's assignment to a bonding is itself often inferred, and some were measured on another shell, as Ga's and Ge's 3d. As a test of the frozen core, HSE06's shifts between gas molecules were set against all-electron ΔSCF in PySCF: Zn 2p was, on average over 2 shifts, 0.07 eV (5%) too small. Each value is one atom's, in one small model, and atoms of one bonding differ by a few tenths of an eV in a glass. The core is frozen but for the hole."], "members": [{"member": "a vacancy of O, with 2 H (built at O215), 1.4 Å into the amorphous Al₂O₃ from interface 1: Zn52, bonded to the added H, with bonds to three O and one H", "note": "With the defect in charge +2, 11 bonds beyond the defect's own atoms have formed or broken, so the changes include a rearrangement of the stack."}, {"member": "a vacancy of O, with 2 N in place of 2 O beside it (built at O215, O222 and O252), 1.2 Å into the amorphous Al₂O₃ from interface 1: Zn52, 3.4 Å from the defect's centre, with bonds to three O", "note": "With the defect in charge +2, 11 bonds beyond the defect's own atoms have formed or broken, so the changes include a rearrangement of the stack."}]}, {"quantity": "the added atom's N 1s binding energy on a scale that puts the mean O 1s line of the amorphous Al₂O₃ at 531 eV, in eV, with the defect in charge 0", "methods_and_checks": ["XPS binding energies by ΔSCF in VASP 6.6.1, with plane waves to 420 eV and PAW potentials, in the screened hybrid HSE06, the meta-GGA r²SCAN and the GGA PBEsol, each self-consistent. A binding energy is the total energy with one core electron taken from one atom, less the ground state's, with the atoms held. The valence electrons relax about the hole. The hole is spherical and has no spin, and the other core electrons are frozen, so there are no multiplets, spin–orbit splittings, satellites or widths. The structures were relaxed beforehand in our DFT code's HSE06. The runs have the one k-point (¼, ¼, ¼). The electron leaves the cell, and the hole's periodic images are removed by this study's own solution of Komsa and Pasquarello's model, with the layers' calculated optical permittivities. That leaves a lone hole at its nearest interface, with the thick layer on each side going on for ever, and with any layer of under 8.5 Å between them as it is. No layer has free carriers. The defect has the lowest form that a search found near its site, from starts that were built by rule or proposed by learned potentials. It's named as it was built, and its bonds show what it became. Only a few of the added and near atoms have a hole. Most near ones were picked for a bond to an added atom or for the largest change of their potential in our DFT code, so they aren't typical. Each charge has the spin that a search for lower electronic states found in our DFT code, and keeps it with the hole. Of the charges that stayed at the defect, those given are up to three that HSE06 has lowest as the Fermi level crosses the upper half of the gap of amorphous InGaZn₄O₇, with the one at its top, and the neutral one of a bare O vacancy. None under −4 was tried, and those over +4 only for some impurities and added protons. The defect's own images are removed by that model too, with static permittivities, and its cell is lined up with the clean stack at the far atoms. Each binding energy is calculated as a difference from the same line in a gas, and put on an absolute scale by the measured N 1s at 405.56 eV in NH₃ (as given in Huang, J. Chem. Theory Comput., 20, 7990, 2024). A shift uses no measured value. The valence edge of amorphous InGaZn₄O₇ is its bulk's, at the layer's middle in the clean stack, in each functional's own bands, and a crystal's includes spin–orbit coupling. Its distance from this cell's last filled level is our DFT code's, with r²SCAN's for PBEsol. A measurement from the Fermi level is higher by that level's height over the edge. Against measurements, this study's HSE06 values (r²SCAN's at metals) were off on average by 0.32 eV (28.4%) in 55 shifts of atoms at interfaces or defects (with the right sign in 50 of the 51 of 0.3 eV or more), 0.33 eV (12.1%) in 16 shifts between layers (with the right sign in 16 of the 16 of 0.3 eV or more) and 0.42 eV (42% of a typical shift of 1 eV) in 38 lines counted from another element's or from a metal's Fermi level. Our marks are 25% with nine right signs in ten for each of the first two groups, and 0.5 eV for the third. By those, the first misses. Without GeO₂'s values, whose miss led us to change Ge's PAW file, the first group was 0.29 eV (26.6%) off, and the first misses. 49 more measured values have no calculated one. A measured peak's assignment to a bonding is itself often inferred, and some were measured on another shell, as Ga's and Ge's 3d. As a test of the frozen core, HSE06's shifts between gas molecules were set against all-electron ΔSCF in PySCF: N 1s was, on average over 5 shifts, 0.07 eV (2%) off. Each value is a layer's mean, in one small model, and atoms of one bonding differ by a few tenths of an eV in a glass. The core is frozen but for the hole."], "members": [{"member": "a vacancy of O, with 2 N in place of 2 O beside it (built at O215, O222 and O252), 1.3 Å into the amorphous Al₂O₃ from interface 1: N274, added, with bonds to two Al, one Ga and one Zn", "note": "With the defect in charge 0, N274 lies 1.3 Å from the site of O222, on which it was put; 11 bonds beyond the defect's own atoms have formed or broken, so the changes include a rearrangement of the stack."}, {"member": "a vacancy of O, with 2 N in place of 2 O beside it (built at O215, O222 and O252), 1.3 Å into the amorphous Al₂O₃ from interface 1: N275, added, with bonds to three Al and one Zn", "note": "With the defect in charge 0, N274 lies 1.3 Å from the site of O222, on which it was put; 11 bonds beyond the defect's own atoms have formed or broken, so the changes include a rearrangement of the stack."}, {"member": "a vacancy of O, with NH (built at O215), at interface 1: N274, added, with bonds to one Al, one Ga, one H and one Zn", "note": "With the defect in charge 0, Ga4 lies 1.3 Å from its own site in the clean stack; 10 bonds beyond the defect's own atoms have formed or broken, so the changes include a rearrangement of the stack. "}]}, {"quantity": "the change that the defect makes in an atom's O 1s binding energy, in eV, with the defect in charge 0", "methods_and_checks": ["XPS binding energies by ΔSCF in VASP 6.6.1, with plane waves to 420 eV and PAW potentials, in the screened hybrid HSE06, the meta-GGA r²SCAN and the GGA PBEsol, each self-consistent. A binding energy is the total energy with one core electron taken from one atom, less the ground state's, with the atoms held. The valence electrons relax about the hole. The hole is spherical and has no spin, and the other core electrons are frozen, so there are no multiplets, spin–orbit splittings, satellites or widths. The structures were relaxed beforehand in our DFT code's HSE06. The runs have the one k-point (¼, ¼, ¼). The electron leaves the cell, and the hole's periodic images are removed by this study's own solution of Komsa and Pasquarello's model, with the layers' calculated optical permittivities. That leaves a lone hole at its nearest interface, with the thick layer on each side going on for ever, and with any layer of under 8.5 Å between them as it is. No layer has free carriers. The defect has the lowest form that a search found near its site, from starts that were built by rule or proposed by learned potentials. It's named as it was built, and its bonds show what it became. Only a few of the added and near atoms have a hole. Most near ones were picked for a bond to an added atom or for the largest change of their potential in our DFT code, so they aren't typical. Each charge has the spin that a search for lower electronic states found in our DFT code, and keeps it with the hole. Of the charges that stayed at the defect, those given are up to three that HSE06 has lowest as the Fermi level crosses the upper half of the gap of amorphous InGaZn₄O₇, with the one at its top, and the neutral one of a bare O vacancy. None under −4 was tried, and those over +4 only for some impurities and added protons. The defect's own images are removed by that model too, with static permittivities, and its cell is lined up with the clean stack at the far atoms. Each binding energy is calculated as a difference from the same line in a gas, and put on an absolute scale by the measured O 1s at 539.9 eV in H₂O (as given in Huang, J. Chem. Theory Comput., 20, 7990, 2024). A shift uses no measured value. The valence edge of amorphous InGaZn₄O₇ is its bulk's, at the layer's middle in the clean stack, in each functional's own bands, and a crystal's includes spin–orbit coupling. Its distance from this cell's last filled level is our DFT code's, with r²SCAN's for PBEsol. A measurement from the Fermi level is higher by that level's height over the edge. Against measurements, this study's HSE06 values (r²SCAN's at metals) were off on average by 0.32 eV (28.4%) in 55 shifts of atoms at interfaces or defects (with the right sign in 50 of the 51 of 0.3 eV or more), 0.33 eV (12.1%) in 16 shifts between layers (with the right sign in 16 of the 16 of 0.3 eV or more) and 0.42 eV (42% of a typical shift of 1 eV) in 38 lines counted from another element's or from a metal's Fermi level. Our marks are 25% with nine right signs in ten for each of the first two groups, and 0.5 eV for the third. By those, the first misses. Without GeO₂'s values, whose miss led us to change Ge's PAW file, the first group was 0.29 eV (26.6%) off, and the first misses. 49 more measured values have no calculated one. A measured peak's assignment to a bonding is itself often inferred, and some were measured on another shell, as Ga's and Ge's 3d. Of the shifts in the first two groups, O's 12 were 0.50 eV (32.1%) off. As a test of the frozen core, HSE06's shifts between gas molecules were set against all-electron ΔSCF in PySCF: O 1s was, on average over 15 shifts, 0.02 eV (1%) off. Each value is one atom's, in one small model, and atoms of one bonding differ by a few tenths of an eV in a glass. The core is frozen but for the hole."], "members": [{"member": "a vacancy of O, with 2 N in place of 2 O beside it (built at O215, O222 and O252), 1.3 Å into the amorphous Al₂O₃ from interface 1: O203, 4.3 Å from the defect's centre, with bonds to two Zn and one Al", "note": "With the defect in charge 0, N274 lies 1.3 Å from the site of O222, on which it was put; 11 bonds beyond the defect's own atoms have formed or broken, so the changes include a rearrangement of the stack.", "PBEsol": 0.1}, {"member": "a vacancy of O, with NH (built at O215), at interface 1: O248, 3.4 Å from the defect's centre, with bonds to one Al, one Ga and one Zn", "note": "With the defect in charge 0, Ga4 lies 1.3 Å from its own site in the clean stack; 10 bonds beyond the defect's own atoms have formed or broken, so the changes include a rearrangement of the stack. "}, {"member": "a vacancy of O, with S (built at O215), 0.1 Å into the amorphous Al₂O₃ from interface 1: O222, 2.8 Å from the defect's centre, with bonds to three Al", "note": "With the defect in charge 0, 4 bonds beyond the defect's own atoms have formed or broken, so the changes include a rearrangement of the stack."}]}, {"quantity": "the change that the defect makes in an atom's Zn 2p binding energy, in eV, with the defect in charge 0", "methods_and_checks": ["XPS binding energies by ΔSCF in VASP 6.6.1, with plane waves to 420 eV and PAW potentials, in the screened hybrid HSE06, the meta-GGA r²SCAN and the GGA PBEsol, each self-consistent. A binding energy is the total energy with one core electron taken from one atom, less the ground state's, with the atoms held. The valence electrons relax about the hole. The hole is spherical and has no spin, and the other core electrons are frozen, so there are no multiplets, spin–orbit splittings, satellites or widths. The structures were relaxed beforehand in our DFT code's HSE06. The runs have the one k-point (¼, ¼, ¼). The electron leaves the cell, and the hole's periodic images are removed by this study's own solution of Komsa and Pasquarello's model, with the layers' calculated optical permittivities. That leaves a lone hole at its nearest interface, with the thick layer on each side going on for ever, and with any layer of under 8.5 Å between them as it is. No layer has free carriers. The defect has the lowest form that a search found near its site, from starts that were built by rule or proposed by learned potentials. It's named as it was built, and its bonds show what it became. Only a few of the added and near atoms have a hole. Most near ones were picked for a bond to an added atom or for the largest change of their potential in our DFT code, so they aren't typical. Each charge has the spin that a search for lower electronic states found in our DFT code, and keeps it with the hole. Of the charges that stayed at the defect, those given are up to three that HSE06 has lowest as the Fermi level crosses the upper half of the gap of amorphous InGaZn₄O₇, with the one at its top, and the neutral one of a bare O vacancy. None under −4 was tried, and those over +4 only for some impurities and added protons. The defect's own images are removed by that model too, with static permittivities, and its cell is lined up with the clean stack at the far atoms. Each binding energy is calculated as a difference from the same line in a gas, and put on an absolute scale by the measured Zn 2p₃/₂ at 1029.1 eV in Zn (as given in J. Chem. Phys., 68, 696, 1978). A shift uses no measured value. The valence edge of amorphous InGaZn₄O₇ is its bulk's, at the layer's middle in the clean stack, in each functional's own bands, and a crystal's includes spin–orbit coupling. Its distance from this cell's last filled level is our DFT code's, with r²SCAN's for PBEsol. A measurement from the Fermi level is higher by that level's height over the edge. Against measurements, this study's HSE06 values (r²SCAN's at metals) were off on average by 0.32 eV (28.4%) in 55 shifts of atoms at interfaces or defects (with the right sign in 50 of the 51 of 0.3 eV or more), 0.33 eV (12.1%) in 16 shifts between layers (with the right sign in 16 of the 16 of 0.3 eV or more) and 0.42 eV (42% of a typical shift of 1 eV) in 38 lines counted from another element's or from a metal's Fermi level. Our marks are 25% with nine right signs in ten for each of the first two groups, and 0.5 eV for the third. By those, the first misses. Without GeO₂'s values, whose miss led us to change Ge's PAW file, the first group was 0.29 eV (26.6%) off, and the first misses. 49 more measured values have no calculated one. A measured peak's assignment to a bonding is itself often inferred, and some were measured on another shell, as Ga's and Ge's 3d. As a test of the frozen core, HSE06's shifts between gas molecules were set against all-electron ΔSCF in PySCF: Zn 2p was, on average over 2 shifts, 0.07 eV (5%) too small. Each value is one atom's, in one small model, and atoms of one bonding differ by a few tenths of an eV in a glass. The core is frozen but for the hole."], "members": [{"member": "a vacancy of O, with 2 N in place of 2 O beside it (built at O215, O222 and O252), 1.3 Å into the amorphous Al₂O₃ from interface 1: Zn52, 3.3 Å from the defect's centre, with bonds to three O", "note": "With the defect in charge 0, N274 lies 1.3 Å from the site of O222, on which it was put; 11 bonds beyond the defect's own atoms have formed or broken, so the changes include a rearrangement of the stack."}, {"member": "a vacancy of O, with S (built at O215), 0.1 Å into the amorphous Al₂O₃ from interface 1: Zn52, bonded to the added S, with bonds to three O and one S", "note": "With the defect in charge 0, 4 bonds beyond the defect's own atoms have formed or broken, so the changes include a rearrangement of the stack.", "HSE06": 0.03, "r²SCAN": 0.04, "PBEsol": 0.04}]}, {"quantity": "the change that the defect makes in an atom's Al 2p binding energy, in eV, with the defect in charge 0", "methods_and_checks": ["XPS binding energies by ΔSCF in VASP 6.6.1, with plane waves to 420 eV and PAW potentials, in the screened hybrid HSE06, the meta-GGA r²SCAN and the GGA PBEsol, each self-consistent. A binding energy is the total energy with one core electron taken from one atom, less the ground state's, with the atoms held. The valence electrons relax about the hole. The hole is spherical and has no spin, and the other core electrons are frozen, so there are no multiplets, spin–orbit splittings, satellites or widths. The structures were relaxed beforehand in our DFT code's HSE06. The runs have the one k-point (¼, ¼, ¼). The electron leaves the cell, and the hole's periodic images are removed by this study's own solution of Komsa and Pasquarello's model, with the layers' calculated optical permittivities. That leaves a lone hole at its nearest interface, with the thick layer on each side going on for ever, and with any layer of under 8.5 Å between them as it is. No layer has free carriers. The defect has the lowest form that a search found near its site, from starts that were built by rule or proposed by learned potentials. It's named as it was built, and its bonds show what it became. Only a few of the added and near atoms have a hole. Most near ones were picked for a bond to an added atom or for the largest change of their potential in our DFT code, so they aren't typical. Each charge has the spin that a search for lower electronic states found in our DFT code, and keeps it with the hole. Of the charges that stayed at the defect, those given are up to three that HSE06 has lowest as the Fermi level crosses the upper half of the gap of amorphous InGaZn₄O₇, with the one at its top, and the neutral one of a bare O vacancy. None under −4 was tried, and those over +4 only for some impurities and added protons. The defect's own images are removed by that model too, with static permittivities, and its cell is lined up with the clean stack at the far atoms. Each binding energy is calculated as a difference from the same line in a gas, and put on an absolute scale by the measured Al 2p at 79.33 eV in Al(C₅H₇O₂)₃ (as given in Schaaf, Lawrence Berkeley Laboratory preprint LBL-4176, 1975, on an old scale that is probably about 0.2 eV low). A shift uses no measured value. The valence edge of amorphous InGaZn₄O₇ is its bulk's, at the layer's middle in the clean stack, in each functional's own bands, and a crystal's includes spin–orbit coupling. Its distance from this cell's last filled level is our DFT code's, with r²SCAN's for PBEsol. A measurement from the Fermi level is higher by that level's height over the edge. Against measurements, this study's HSE06 values (r²SCAN's at metals) were off on average by 0.32 eV (28.4%) in 55 shifts of atoms at interfaces or defects (with the right sign in 50 of the 51 of 0.3 eV or more), 0.33 eV (12.1%) in 16 shifts between layers (with the right sign in 16 of the 16 of 0.3 eV or more) and 0.42 eV (42% of a typical shift of 1 eV) in 38 lines counted from another element's or from a metal's Fermi level. Our marks are 25% with nine right signs in ten for each of the first two groups, and 0.5 eV for the third. By those, the first misses. Without GeO₂'s values, whose miss led us to change Ge's PAW file, the first group was 0.29 eV (26.6%) off, and the first misses. 49 more measured values have no calculated one. A measured peak's assignment to a bonding is itself often inferred, and some were measured on another shell, as Ga's and Ge's 3d. As a test of the frozen core, HSE06's shifts between gas molecules were set against all-electron ΔSCF in PySCF: Al 2p was, on average over 2 shifts, 0.15 eV (12%) off. Each value is one atom's, in one small model, and atoms of one bonding differ by a few tenths of an eV in a glass. The core is frozen but for the hole."], "members": [{"member": "a vacancy of O, with NH (built at O215), at interface 1: Al168, bonded to the added N, with bonds to four O and one N", "note": "With the defect in charge 0, Ga4 lies 1.3 Å from its own site in the clean stack; 10 bonds beyond the defect's own atoms have formed or broken, so the changes include a rearrangement of the stack. ", "PBEsol": -0.4}, {"member": "a vacancy of O, with S (built at O215), 0.1 Å into the amorphous Al₂O₃ from interface 1: Al168, bonded to the added S, with bonds to four O and one S", "note": "With the defect in charge 0, 4 bonds beyond the defect's own atoms have formed or broken, so the changes include a rearrangement of the stack."}]}]}